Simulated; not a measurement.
{"formula": "Bi6MgO4(PO4)4", "space_group": "P-1", "property": "relaxed structure and formation energy", "method": {"name": "r²SCAN", "program": "dft", "known_error": "On oxides and halides in our tests, it missed measured formation enthalpies by 0.07 eV per atom and volumes by 1% on average. Its competing phases and elements may have used one too. Put on one zero, their energies agreed within 0.13 meV per atom in nine of ten, but about one magnetic run in fifty ended in another state."}, "notes": ["The values with spin–orbit coupling rest on a further run, with no atom moved. All the others leave it out. In our tests on four compounds of Pb, formation energies lay 0.12 eV per atom below measured enthalpies on average without the coupling, and 0.03 below with it.", "The hull is built from a list of measured and predicted phases of these elements, in the same method. Most of those were relaxed by a learned potential and then loosely by DFT, which in a few left the potential's cell as it was.", "Without spin–orbit coupling, which lowers free atoms of Tl, Pb, Bi and Po, the cohesive energy is too high.", "A label such as Bi1 counts that element's sites, in the structure's order.", "Our list of phases has no other structure of this formula, so none was compared.", "With spin–orbit coupling a gap in r²SCAN is usually too narrow, so it needn't be nearer the real one than the gap without."], "values": {"formation_energy_eV_per_atom": -2.032, "energy_above_hull_meV_per_atom": 4, "cohesive_energy_eV_per_atom": 4.8, "band_gap_eV": 3.95, "gap_is_direct": false, "least_direct_gap_eV": 4.06, "density_g_per_cm3": 6.96, "volume_Å3_per_atom": 13.25, "magnetic_order": "none", "formation_energy_with_spin_orbit_eV_per_atom": -1.936, "band_gap_with_spin_orbit_eV": 3.46, "least_direct_gap_with_spin_orbit_eV": 3.58, "dimensions_of_bonding": 3, "is_polar": false, "nearest_neighbours_Å": {"P–O": 1.53, "Bi–O": 2.09, "Mg–O": 2.11}, "neighbours": {"Bi1": "6 O (5 at 2.09 to 2.51 and 1 at 3.00 Å) [1 more O at 3.33 Å]", "Bi2": "6 O at 2.19 to 2.68 Å [2 more O at 3.12 to 3.16 Å]", "Bi3": "9 O at 2.26 to 2.95 Å", "Mg": "6 O (2 at 2.11, 2 at 2.12 and 2 at 2.53 Å) [2 more O at 2.91 Å]", "P1 and P2": "4 O at 1.53 to 1.55 Å", "O1, O7 and O8": "1 P at 1.53 to 1.55 Å and 2 Bi (1 at 2.30 to 2.38 and 1 at 2.82 to 3.00 Å)", "O2 and O3": "1 P at 1.53 to 1.55 Å, 1 Mg at 2.11 to 2.12 Å and 1 Bi at 2.51 to 2.66 Å", "O4 and O10": "1 P at 1.55 Å and 2 Bi (1 at 2.30 and 1 at 2.64 to 2.68 Å)", "O5": "1 P at 1.55 Å and 2 Bi at 2.42 and 2.44 Å", "O6": "3 Bi (1 at 2.09, 1 at 2.26 and 1 at 2.41 Å) and 1 Mg at 2.53 Å", "O9": "4 Bi at 2.19 to 2.57 Å"}, "shortest_distances_of_other_pairs_Å": {"Bi–Bi": 3.47, "Bi–Mg": 3.68}, "lowest_mixture_of_other_formulas": [{"formula": "BiPO4", "space_group": "P2_1/c", "share_of_atoms": 0.484, "formation_energy_eV_per_atom": -2.089, "structure_is_from": "the Materials Project"}, {"formula": "Bi6MgO7(PO4)2", "space_group": "C2", "share_of_atoms": 0.387, "formation_energy_eV_per_atom": -1.86, "structure_is_by_analogy": true}, {"formula": "BiMgO(PO4)", "space_group": "P2_1/c", "share_of_atoms": 0.129, "formation_energy_eV_per_atom": -2.369, "structure_is_by_analogy": true}], "energy_above_that_mixture_meV_per_atom": 4}, "structure": {"cell": {"a": 6.863, "b": 7.425, "c": 9.189, "alpha": 106.62, "beta": 95.67, "gamma": 110.24}, "sites": [["Bi", "2i", 0.1823, 0.7138, 0.6843], ["Bi", "2i", 0.342, 0.1398, 0.5048], ["Bi", "2i", 0.4301, 0.7791, 0.0835], ["Mg", "1a", 0, 0, 0], ["P", "2i", 0.0628, 0.2697, 0.7697], ["P", "2i", 0.3494, 0.3938, 0.2395], ["O", "2i", 0.0647, 0.8085, 0.4002], ["O", "2i", 0.0667, 0.8209, 0.1235], ["O", "2i", 0.1302, 0.2263, 0.2248], ["O", "2i", 0.1439, 0.5061, 0.8328], ["O", "2i", 0.2509, 0.2001, 0.7575], ["O", "2i", 0.3105, 0.9281, 0.9096], ["O", "2i", 0.3476, 0.6055, 0.3178], ["O", "2i", 0.3863, 0.3666, 0.0747], ["O", "2i", 0.4492, 0.9734, 0.6342], ["O", "2i", 0.4727, 0.6289, 0.6585]], "relaxed_in": "r²SCAN", "before_relaxation": {"source": "a calculated one from the Open Quantum Materials Database", "space_group": "P-1", "cell": {"a": 6.817, "b": 7.456, "c": 9.035, "alpha": 106.64, "beta": 94.8, "gamma": 112.12}, "sites": [["Bi", "2i", 0.1771, 0.7037, 0.6737], ["Bi", "2i", 0.3397, 0.1434, 0.5058], ["Bi", "2i", 0.4227, 0.783, 0.0833], ["Mg", "1a", 0, 0, 0], ["P", "2i", 0.0609, 0.2696, 0.7677], ["P", "2i", 0.3374, 0.3893, 0.2466], ["O", "2i", 0.0555, 0.8031, 0.4093], ["O", "2i", 0.0861, 0.8374, 0.1338], ["O", "2i", 0.1187, 0.2222, 0.2541], ["O", "2i", 0.1368, 0.5062, 0.8396], ["O", "2i", 0.2538, 0.2079, 0.7601], ["O", "2i", 0.3056, 0.9202, 0.9072], ["O", "2i", 0.335, 0.6039, 0.3126], ["O", "2i", 0.3472, 0.3256, 0.0712], ["O", "2i", 0.4503, 0.9742, 0.6389], ["O", "2i", 0.4694, 0.6105, 0.6486]]}}, "notes_on_the_results": {"notes": ["DFT reaches this structure both by itself and after a learned potential has taken the relaxation's first steps. No distortion of lower symmetry was looked for, except any that an order of spins or orbitals brings, so the crystal may be unstable against one.", "Through its 6 O, Bi1 shares edges with 4 Bi and 1 Mg, and corners with 4 P. Through its 6 O, Bi2 shares a face with 1 Bi, edges with 3 Bi, and corners with 1 Bi (Bi–O–Bi 125°) and 4 P. Through its 9 O, Bi3 shares a face with 1 Bi, edges with 4 Bi, 1 Mg and 1 P, and corners with 1 Bi, 1 Mg and 4 P. Through its 6 O, Mg shares edges with 4 Bi, and corners with 2 Bi and 4 P. Through its 4 O, P1 shares corners with 7 Bi and 1 Mg. Through its 4 O, P2 shares an edge with 1 Bi, and corners with 5 Bi and 1 Mg.", "The formation energy is relative to rhombohedral Bi, hcp Mg, black P (measured enthalpies usually start from red P or else from white P, which lies higher) and O₂ molecules.", "The relaxed crystal is itself among the listed phases, one from OQMD.", "No moments survive from a start with parallel spins.", "The band gap is indirect, from a point near k = (−0.16, 0.09, 0.19) to the zone-boundary point k = (0.5, −0.5, 0). The least direct gap lies at a point near k = (−0.31, 0.26, 0.08). Here k is in the reciprocal axes of the conventional cell.", "Without spin–orbit coupling, a wide gap in r²SCAN of an oxide of Bi is typically within about 10% of the measured edge of absorption."]}, "run_times": {"relaxation_and_ground_state": ["The learned potential PET-MAD, first guess at the structure, which DFT may not use (31 atoms): 20 s on 4 vCPUs (AMD EPYC).", "r²SCAN single point, 3 runs (31 atoms): from 14 s (36 k-points, spin-polarised) to 21 s (100 k-points) on 16 vCPUs (AMD EPYC), summing to 54 s.", "r²SCAN single point (31 atoms, 18 k-points): 23 s on 4 vCPUs (Intel Xeon).", "r²SCAN relaxation, 2 runs (31 atoms, 7 steps): 13 s (18 k-points) and 23 s (36 k-points) on 16 vCPUs (AMD EPYC).", "r²SCAN single point with band energies, 3 runs (31 atoms, 36 k-points): from 19 s (bands at 45 k-points) to 27 s (bands at 108 k-points) on 16 vCPUs, summing to 67 s.", "r²SCAN+SOC single point with band energies, 2 runs (31 atoms, 18 k-points): 28 s (with a search for the band edges over many further k-points) and 32 s (bands at 15 k-points) on 16 vCPUs (AMD EPYC).", "Together these used 61 vCPU-minutes."]}}